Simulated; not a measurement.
{"formula": "Cu2InAlS4", "space_group": "I-42m", "property": "point defect", "of": {"defect": "Mg on In's site"}, "method": {"name": "HSE06 supercell at one k-point, with the atoms held where r²SCAN left them after a search in PBEsol, and corrected for its size", "program": "VASP 6.6.1, with our DFT code for the band gap and the permittivities, and pydefect 0.10.1 for the correction", "known_error": "Only two deep acceptors' levels were checked, which were 0.06 and 0.13 eV deeper than measured."}, "notes": ["Charges from +1 to −1 were calculated, in a supercell of 48 atoms whose images lie 10.1 Å apart. There, at one mean-value k-point, away from Γ, VASP relaxed six defect structures with PBEsol, and then, with r²SCAN, the best at each charge that the defect held. A relaxation stops, often at its first step in the second functional, once it is predicted to gain under 4 meV more in the first or 8 meV in the second, and that gain is counted. One that runs out of steps may have up to 50 meV left. The size correction (after Kumagai and Oba) uses a static permittivity of 8.7 to 9.8 by axis.", "Only the nearest neighbours are listed, so longer bonds may be left out.", "The remaining notes are on the crystal's structure and ground state.", "r²SCAN puts Cu's and Ag's filled d levels too high, so such a compound's gap is typically 0.6 to 1.1 eV too narrow, and can close."], "caution": "Some of these results are doubtful; see the notes after them.", "structure": {"cell": {"a": 5.416, "c": 10.739}, "sites": [["Cu", "4d", 0, 0.5, 0.25], ["In", "2a", 0, 0, 0], ["Al", "2b", 0, 0, 0.5], ["S", "8i", 0.2325, 0.2325, 0.3689]], "relaxed_in": "r²SCAN", "starting_structure": "a calculated one from the Alexandria database"}, "values": {"host_band_gap_eV": 1.76, "stable_charges": [0, -1], "transition_levels": [{"charges": "0/-1", "above_valence_band_eV": null, "below_conduction_band_eV": null}]}, "ground_state": {"method": "r²SCAN", "program": "our DFT code", "energy_above_hull_meV_per_atom": 4, "magnetic_order": "none"}, "notes_on_the_results": {"notes": ["VASP then ran HSE06 on two of the defect's structures and on the perfect cell, with the atoms held. Those are the states that were stable in r²SCAN or might become so, and the hybrid hasn't tested any other charge. The valence-band top is the perfect cell's highest level, moved by r²SCAN's step from its k-point to the true top, and the gap of 1.8 eV is HSE06's by our DFT code.", "A carrier is widely spread in the hybrid. In so small a cell its exchange with itself and the size correction then make its level too deep, so that isn't settled. In our tests such acceptors came out 0.15 to 0.35 eV deeper than measured.", "As the Fermi level rises through the gap, the defect's charge goes from 0 to −1. (0/−1) isn't settled, and came out 0.30 eV above the valence-band top and 1.46 eV below the conduction-band bottom. No positive state was found to be stable in the gap.", "Counting from the valence-band top, the study from r²SCAN's energies, in the same gap, has (0/−1) shallow, about 0.14 eV from the valence-band top by a hydrogen-like model.", "At a charge of −1, it has 4 S at 2.43 Å, where In had 4 S at 2.49 Å. At a charge of 0, with one unpaired electron, it has 4 S at 2.43 Å, where In had 4 S at 2.49 Å.", "At a charge of 0 a carrier has a wide orbital, which in so small a cell gains up to 0.14 eV too much by exchange with itself, so it may be bound that much less."]}, "run_times": {"this_property": ["Our DFT code, r²SCAN single point (8 atoms, 75 k-points): 8 s on 4 vCPUs (AMD EPYC).", "Our DFT code, HSE06 single point with band energies (8 atoms, 5×5×5 k-mesh, bands at 1 k-point): 44 s on 16 vCPUs (AMD EPYC).", "Our DFT code, r²SCAN single point with band energies (8 atoms, 147 k-points, bands at 4 k-points): 9 s on 4 vCPUs (AMD EPYC).", "Our DFT code, r²SCAN DFPT Γ-point phonons, permittivity and Born charges with their ground state (8 atoms, 147 k-points, 9×9×9 k-mesh for the density and further k-points of its own for the field's response): 49 s on 16 vCPUs (AMD EPYC).", "pydefect, finite-size charge corrections, 6 runs: 2 to 3 s each on 4 vCPUs, summing to 13 s.", "Its runs, timed or not, include those on the perfect crystal, and the semilocal search for the defect's structures."]}}